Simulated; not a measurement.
{"formula": "Sr2La4Sn3O2", "space_group": "I4/mmm", "property": "orbital make-up of the electronic states", "method": {"name": "r²SCAN, with Löwdin's projections of the states", "program": "our DFT code", "known_error": "In our tests on 61 crystals, our DFT code and VASP agreed within 0.05 eV on a centre and 1 point on a share nine times in ten, but another choice of orbitals often changes a share by 10 to 60% of itself, and typically moves a centre by 0.1 eV, or by 0.3 for an early metal's d and 0.7 for a metal's p."}, "notes": ["Our DFT code projects the states on free atoms' orbitals, made orthogonal by Löwdin's method, and our own script averages over energy, so counts and shares are approximate.", "A shell's centre is the mean energy of the middle 80% of its filled states, over all its element's atoms, and its marks are the means around their 10% and 90% points. Its count includes its share of the bonds, so a formally empty shell has one too.", "What a shell has below the lowest energy that is counted, as in the 2s bands of N, O and F, is left out, so its count can be short.", "Energies are from the Fermi level, and states are counted down to −12 eV, or −17 for Sn 5s. A shell may have gaps between its marks, so its centre is a mean and needn't be a level. Weight in a distant band can pull a mark far out, and the centre too.", "Densities of states are of both spins, and are converged to about 5%, except beside narrow peaks and in dips. Those at the Fermi level are averaged over about 0.1 eV, so beside a steep edge they take in its tail.", "The rest of the states lies in shells that aren't named, such as most elements' outer s, or in no orbital, as between the atoms. Most metals' empty p shells aren't projected on, so their neighbours' counts and shares take in part of that weight.", "The empty d shell of Sr is projected on for the shares, and not for the counts.", "The d shells of Sr and La are wide enough to take in part of the neighbours' states, so their weight in the filled states and at the Fermi level can be too high.", "The f shell of La is empty in the free atom, so its count is mixed in from other states, and its weight in the filled states and at the Fermi level depends much on the projection.", "These states are calculated without spin–orbit coupling, which would split Sn 5p."], "values": {"filled_shells": {"La 5d": {"electrons_per_atom": 1.8, "centre_eV": -2.29, "lower_mark_eV": -6.0, "upper_mark_eV": -0.5}, "La 4f": {"electrons_per_atom": 0.2, "centre_eV": -2.11, "lower_mark_eV": -4.8, "upper_mark_eV": -0.3}, "Sn 5s": {"electrons_per_atom": 1.5, "centre_eV": -6.62, "lower_mark_eV": -7.0, "upper_mark_eV": -5.6}, "Sn 5p": {"electrons_per_atom": 3.4, "centre_eV": -1.15, "lower_mark_eV": -2.1, "upper_mark_eV": -0.4}, "O 2p": {"electrons_per_atom": 4.8, "centre_eV": -4.4, "lower_mark_eV": -5.1, "upper_mark_eV": -3.8}}, "states_at_the_fermi_level_per_eV_per_atom": 0.2, "mean_states_per_eV_per_atom_in_ranges_from_the_fermi_level": {"−1.5 to 0 eV": 0.75, "−0.3 to 0 eV": 0.36, "0 to 0.3 eV": 0.18, "0 to 1.5 eV": 0.46}, "shares_at_the_fermi_level_percent": {"Sn 5p": 45, "La 5d": 34, "La 4f": 8, "Sr 4d": 7, "Sn 5s": 1, "O 2p": 1, "the rest": 5}, "states_at_the_fermi_level_per_eV_per_atom_of_its_element": {"Sr 4d": 0.072, "La 5d": 0.19, "La 4f": 0.045, "Sn 5s": 0.005, "Sn 5p": 0.33, "O 2p": 0.007}}, "structure": {"cell": {"a": 5.01, "c": 26.35}, "sites": [["Sr", "4e", 0, 0, 0.3013], ["La", "8g", 0, 0.5, 0.0858], ["Sn", "2a", 0, 0, 0], ["Sn", "4e", 0, 0, 0.1707], ["O", "4e", 0, 0, 0.4021]], "relaxed_in": "r²SCAN", "starting_structure": "a calculated one from the Alexandria database"}, "ground_state": {"method": "r²SCAN", "program": "our DFT code", "energy_above_hull_meV_per_atom": 44, "magnetic_order": "none"}, "notes_on_the_results": {"notes": ["Within 1.5 eV of the Fermi level the density of states, per eV and atom and averaged over about 0.1 eV, is highest (1.28) at the upper end of that range. Within 1.5 eV of the Fermi level it is lowest (0.16) at +0.10 eV."]}, "run_times": {"this_property": ["Our DFT code, r²SCAN single point with density of states, 2 runs (11 atoms, 7×7×7 k-mesh, 14×14×14 k-mesh for the density of states): 46 to 53 s each on 16 vCPUs (AMD EPYC).", "Of these, the runs added for the analysis of the shells (methods run: r²SCAN) used 12 vCPU-minutes.", "Of these, the runs added for the analysis of the Fermi level (methods run: r²SCAN) used 14 vCPU-minutes.", "A calculation may also rest on runs that weren't added for it."]}}